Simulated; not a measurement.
{"formula": "MgF2", "space_group": "P4_2/mnm", "property": "relaxed structure and ground state", "method": {"name": "vdW-DF-cx", "program": "VASP 6.6.1", "in_general": "The crystal is relaxed with density functional theory in VASP, a plane-wave PAW code, using vdW-DF-cx, a nonlocal van der Waals functional, with spin. DFT starts from a learned potential's guess (PET-MAD or PET-OMat) where that lies near the starting structure, and from the starting structure too where the guess goes far. A few collinear magnetic orders are tried wherever a moment survives, and the relaxation keeps the starting symmetry unless such an order lowers it. All this is at 0 K, for perfectly ordered crystals, without zero-point energy, spin–orbit coupling or a Hubbard U. VASP gives the energies, forces and stresses, and our own optimiser moves the atoms and the cell, with the stress corrected for the finite cutoff."}, "values": {"volume_Å3_per_atom": 11.17, "density_g_per_cm3": 3.09, "formation_energy_eV_per_atom": -3.616, "band_gap_eV": 7.09, "least_direct_gap_eV": 7.09, "magnetic_order": "none"}, "structure": {"cell": {"a": 4.666, "c": 3.08}, "sites": [["Mg", "2a", 0, 0, 0], ["F", "4f", 0.3032, 0.3032, 0]], "relaxed_in": "vdW-DF-cx", "starting_structure": "a measured one from the Crystallography Open Database", "before_relaxation": {"space_group": "P4_2/mnm", "cell": {"a": 4.625, "c": 3.052}, "sites": [["Mg", "2a", 0, 0, 0], ["F", "4f", 0.303, 0.303, 0]]}}, "measured": ["Measured at an unlisted temperature: a = 4.625 Å and c = 3.052 Å (Baur, Acta Crystallographica, 1956; COD 9007434). The relaxed volume is 2.7% larger. In the measured cell, the relaxed fractional coordinates put every atom within 0.01 Å of its measured place."], "notes_on_the_results": {"notes": ["Relaxed MgF₂: space group P4_2/mnm, 6 atoms in the primitive cell, 11.17 Å³ per atom, 3.09 g/cm³", "Neighbours: Mg has 6 F (2 at 2.00 and 4 at 2.01 Å) [MgF₆ octahedron, angles 80 to 100°]. F has 3 Mg (1 at 2.00 and 2 at 2.01 Å). The shortest Mg–Mg distance is 3.08 Å.", "Formation energy: −3.616 eV per atom, from hcp Mg (space group P6_3/mmc) and F₂ molecules.", "Magnetism: no moments survive from a start with parallel spins.", "Band gap (vdW-DF-cx): 7.09 eV, direct, at Γ."]}, "run_times": {"this_calculation": ["VASP, vdW-DF-cx single point, 2 runs (6 atoms): 20 s (72 k-points, spin-polarised, light settings) and 27 s (300 k-points) on 16 vCPUs (AMD EPYC).", "The learned potential PET-OMat, finite-difference Hessian to precondition DFT's relaxation (6 atoms): 6 s on 4 vCPUs (Intel Xeon).", "VASP, vdW-DF-cx relaxation (6 atoms, 72 k-points, 3 steps): 44 s on 16 vCPUs (AMD EPYC).", "VASP, vdW-DF-cx single point with band energies (6 atoms, 128 k-points, bands at 111 k-points): 33 s on 16 vCPUs (AMD EPYC).", "Together these used 33 vCPU-minutes."]}}